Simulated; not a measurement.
{"formula": "Cs2Li2FeO4", "space_group": "P-1", "property": "effective masses", "method": {"name": "r²SCAN+U without spin–orbit coupling or phonons, as the bare bands' conductivity masses, averaged over each edge's carriers at 300 K", "program": "The DFT code and BoltzTraP2 26.3.1"}, "notes": ["A carrier's mass is the harmonic mean over directions.", "The distance to the next band is the least at one k-point, among the states within 0.1 eV of the edge.", "The moments are held in their order, which a real crystal may have lost at 300 K. Another order, even of nearly the same energy, can halve or double a heavy mass.", "Values are capped at 50 mₑ. A heavier mass is only rough, and the interpolation's noise can make it far too light.", "These masses can depend strongly on the U, and with the same U two codes differed by a quarter in one of our tests. Real carriers in such a crystal may hop as small polarons, which are left out.", "The remaining notes are on the crystal's structure and ground state.", "In our tests on oxides, the gap in r²SCAN with a U missed measured ones by 0.5 eV on average, and was about as often too wide as too narrow.", "r²SCAN+U can choose the wrong magnetic order, or give one to a crystal that really has none."], "caution": "Some of these results are doubtful; see the notes after them.", "structure": {"cell": {"a": 5.678, "b": 5.829, "c": 9.38, "alpha": 75.83, "beta": 81.54, "gamma": 85.68}, "sites": [["Cs", "2i", 0.1595, 0.0124, 0.2867], ["Cs", "2i", 0.2639, 0.7095, 0.9858], ["Li", "2i", 0.1863, 0.4144, 0.4457], ["Li", "2i", 0.4064, 0.8108, 0.5805], ["Fe", "2i", 0.3234, 0.3699, 0.7038], ["O", "2i", 0.1474, 0.6036, 0.5904], ["O", "2i", 0.2508, 0.2174, 0.8894], ["O", "2i", 0.3384, 0.1451, 0.5942], ["O", "2i", 0.4422, 0.4506, 0.2813]], "relaxed_in": "r²SCAN+U (U = 2.5 eV on Fe)", "starting_structure": "a guess, made by putting other elements into another crystal's structure, and relaxing or resizing it with learned potentials"}, "values": {"electron_mass_mₑ": 25, "electron_masses_by_direction_mₑ": {"at 5° from a": 13, "at 9° from [01−1]": 27, "at 21° from b": "over 50"}, "electron_density_of_states_mass_mₑ": 11, "effective_density_of_conduction_states_at_300_K_per_cm3": 9e+20, "distance_to_the_next_conduction_band_of_its_spin_eV": 0.12, "hole_mass_mₑ": 24, "hole_masses_by_direction_mₑ": {"at 5° from [01−1]": 12, "at 24° from [011]": 37, "at 7° from a": "over 50"}, "hole_density_of_states_mass_mₑ": 18, "effective_density_of_valence_states_at_300_K_per_cm3": 1.9e+21, "distance_to_the_next_valence_band_of_its_spin_eV": 0.0}, "ground_state": {"method": "r²SCAN+U", "program": "dft", "energy_above_hull_meV_per_atom": 1, "magnetic_order": "antiferromagnetic"}, "notes_on_the_results": {"notes": ["Electrons: 13.4 mₑ at 5° from a, 27.3 at 9° from [01−1] and 140 at 21° from b, with a harmonic mean of 25.3. Their density-of-states mass, with all bands and valleys, is 10.9 mₑ. At the edge's own wavevector, the next band of its spin lies 0.15 eV higher. Among the states within 0.1 eV of the edge, that vertical distance falls to about 0.12 eV.", "Holes: 11.6 mₑ at 5° from [01−1], 36.8 at 24° from [011] and 84 at 7° from a, with a harmonic mean of 23.9. Their density-of-states mass, with all bands and valleys, is 18.0 mₑ. At the edge's own wavevector, the next band of its spin lies 0.04 eV lower. Among the states within 0.1 eV of the edge, that vertical distance falls to zero.", "The gap of these bands, 1.25 eV, is well under HSE06's, 2.53, but HSE06 can overstate the gaps of such compounds, so either may be the nearer.", "The magnetic cell is twice as large as the crystal's primitive cell. That folds the bands, so the next band can be the same one, brought from another wavevector."], "on_the_method": {"known_error": "We have no test on magnets or on bands as narrow as its electrons' and holes', whose masses depend strongly on the functional and the U, and whose real carriers often hop as small polarons."}}, "run_times": {"this_property": ["r²SCAN+U single point with band energies, 5 runs (36 atoms, 80 k-points, spin-polarised): from 44 s (bands at 50 k-points) to 5.7 min (bands at 320 k-points) on 16 vCPUs, summing to 14 min.", "BoltzTraP2, band interpolation and Boltzmann transport (36 atoms, 14 bands, 215 irreducible k-points): 6 s on 4 vCPUs (Intel Xeon).", "Together these used 3.8 vCPU-hours."]}}